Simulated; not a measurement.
{"property": "adsorption energy", "adsorbate": "Y(EtCp)3", "adsorbate_name": "tris(ethylcyclopentadienyl)yttrium", "adsorbate_formula": "C21H27Y", "surface": "bare Cu(111)", "series": ["Adsorption of compounds of Y on bare Cu(111), changing the ligands", "Adsorption of Y(EtCp)3 on the metals, nitrides and oxides that meet in selective deposition, changing the surface"], "definition": "The energy of the slab with one adsorbate, less those of the relaxed clean slab and the free adsorbate, so that a negative one means binding. It has no zero-point, thermal or spin–orbit term.", "method": "Plane-wave PAW DFT, with a dipole correction and Gaussian smearing of 0.2 eV, extrapolated to none. r²SCAN+rVV10 relaxed the slabs at a cutoff of 570 eV with a shifted 2×2 mesh, and their energies are single points with a shifted 3×3 mesh. rev-vdW-DF2 and vdW-DF2 each relaxed the lowest structure and its references again, with no search of its own (so a looser form may be lower in it) and with the slab scaled to its own lattice, at 510 eV (570 for vdW-DF2). The free adsorbate is in a box, at Γ with 0.01 eV of smearing, relaxed from a conformer that the learned potential OrbMol chose. The DFT code's cutoffs are the middle of a smooth edge, and its single points have its search for lower electronic states. The slab's runs have no spin.", "slab": "The slab was cut from the bulk crystal, with 4 atomic layers. The lowest 2 are held at the bulk's places. Its pattern was then repeated in a wider cell. Its cell has 108 Cu, and one adsorbate on one side, which is 0.67 per nm².", "search": "The learned potential PET-MAD with D3 and another learned potential proposed poses from 240 starts and 48 further moves. DFT took a few steps in 12 trials, and went on to relax 4. The search was for the whole molecule, and didn't look for its reactions, whose products may lie much lower. A further search with PET-MAD, from 80 more starts, let the molecule's ligands slip on its metal, and DFT's trials include its best whole poses. Starts were put in contact, so a barrier may lie between the gas and a structure here.", "known_errors": "Against 16 measured energies of NH₃ and small organic molecules on Cu, Ag, Au and Pt, r²SCAN+rVV10 failed our check. It missed them by 0.22 eV on average (31% of their mean), always binding too strongly, and changes between like cases by 0.22 eV (42%). The other methods' errors in the energies were 11% in rev-vdW-DF2, 34% in vdW-DF2 and 55% in RPBE (4 cases). None of those adsorbates had Y. Against the RPA on its own structures, on Cu, Ru, Mo and TiN, r²SCAN+rVV10 bound molecules more strongly by 0.42 eV on average (44%, in 38 cases), and atoms and radicals by 0.45 eV (12%, in 17). rev-vdW-DF2 did so by 21% and 13%. In 70 random cases, two searches that were at least as thorough as this one differed by over 0.05 eV in five (by up to 1.2 eV, or about 50%), and in a sixth only one of them found a minimum with the molecule whole. So a lower structure is missed in a few per cent or more. In 25 cases, 1.3 to 2 times the area moved the energy by 0.02 eV on average (1%), and 0.19 at most. On ten metallic faces two more held layers moved CO's and O's energies by 0.06 eV on average (2%), and by 0.13 at most.", "adsorption_energy_eV": {"r²SCAN+rVV10": -1.64, "rev-vdW-DF2": -1.24, "vdW-DF2": -0.85}, "agreement": "The 3 functionals agree on the sign. They span 0.79 eV, or 48% of r²SCAN+rVV10's value.", "log10_of_the_desorption_rate_per_s": {"about": "Only an estimate, which takes the binding energy for the barrier. Its prefactor of 1e16 per second is assumed, and could be off by two or three powers of ten. Each 0.1 eV of error in the energy is about another, and r²SCAN+rVV10 mostly binds too strongly, so the true rate is probably higher, and may lie outside the range. A reaction may come first.", "150 °C": {"r²SCAN+rVV10": -4, "range_over_the_functionals": [-4, 6]}, "300 °C": {"r²SCAN+rVV10": 2, "range_over_the_functionals": [2, 9]}}, "in_r²SCAN+rVV10": {"geometry": {"about": "A bond here is a distance within 0.4 Å of the sum of two covalent radii, or 0.3 Å with H.", "binding": "1 of its C is bonded to 1 Cu of the surface.", "bonds_to_the_surface": {"adsorbate C (which had bonds to 2 C, 1 H and 1 Y) to surface Cu": {"ang": [2.33], "bond_index_ICOBI": [0.08]}}, "height_of_its_lowest_C_over_the_outermost_Cu_ang": 2.19, "its_most_changed_bonds_free_and_adsorbed_ang": {"Y–C": [[2.657, 2.801], [2.706, 2.838], [2.73, 2.628], [2.672, 2.607]], "C–C": [[1.41, 1.426], [1.416, 1.432], [1.411, 1.423], [1.421, 1.409]]}, "largest_move_in_the_slab_but_for_H_ang": {"Cu": 0.08}, "shortest_distance_to_its_periodic_images_ang": 3.05}, "parts_of_the_energy_eV": {"straining_the_slab": 0.05, "straining_the_adsorbate": 0.32, "between_its_periodic_images_without_the_slab": -0.05, "joining_the_two_in_those_shapes": -1.96}, "rVV10's_term_within_the_whole_eV": -1.1, "bader_charges_e": {"net_on_the_adsorbate's_atoms": 0.05, "at_its_closest_bonds_before_and_after": {"adsorbate C (which had bonds to 2 C, 1 H and 1 Y)": [-0.15, -0.25], "surface Cu": [-0.03, 0.1]}}, "dipole_of_the_free_adsorbate_debye": 0.26, "work_function_clean_and_covered_eV": [4.94, 3.74], "d_band_centre_of_the_clean_site_from_the_fermi_level_eV": {"Cu": -2.6}, "other_relaxed_structures": [{"binding": "1 of its C is bonded to 1 Cu of the surface.", "closest_bonds": ["adsorbate C (which had bonds to 2 C, 1 H and 1 Y) to surface Cu, 2.27 Å"], "energy_from_the_same_zero_eV": -1.56}], "structure": {"about": "In Å, from the slab's nearest atom, with z along the outward normal.", "cell_ang": [[13.081, 0.0, 0.0], [-6.541, 11.329, 0.0], [0.0, 0.0, 30.0]], "adsorbate": ["Y -0.51 -1.50 4.85", "C -2.06 -1.24 2.58", "C -2.34 -2.58 2.98", "C -3.70 -3.10 3.35", "C -3.75 -4.57 3.71", "C -1.16 -3.33 2.83", "C -0.12 -2.46 2.40", "C -0.69 -1.16 2.23", "H -2.75 -0.41 2.64", "H -4.37 -2.92 2.49", "H -4.12 -2.49 4.16", "H -4.77 -4.88 3.93", "H -3.39 -5.19 2.88", "H -3.13 -4.79 4.59", "H -1.05 -4.39 3.02", "H 0.94 -2.71 2.33", "H -0.12 -0.24 2.09", "C 0.42 0.64 6.05", "C 0.43 1.03 4.69", "C 1.63 1.39 3.87", "C 1.81 2.91 3.74", "C -0.93 1.13 4.29", "C -1.75 0.79 5.38", "C -0.91 0.49 6.48", "H 1.31 0.50 6.66", "H 2.52 0.95 4.31", "H 1.55 0.97 2.85", "H 2.69 3.14 3.14", "H 0.95 3.36 3.25", "H 1.93 3.37 4.72", "H -1.27 1.44 3.30", "H -2.83 0.79 5.38", "H -1.24 0.23 7.48", "C 1.49 -2.58 6.18", "C 1.07 -3.64 5.33", "C 1.90 -4.35 4.30", "C 3.13 -3.58 3.83", "C -0.23 -4.01 5.75", "C -0.60 -3.20 6.86", "C 0.48 -2.34 7.14", "H 2.45 -2.09 6.14", "H 2.22 -5.31 4.72", "H 1.28 -4.63 3.44", "H 3.83 -3.41 4.65", "H 2.87 -2.60 3.41", "H 3.66 -4.14 3.05", "H -0.83 -4.80 5.33", "H -1.52 -3.26 7.41", "H 0.52 -1.60 7.92"], "nearest_atoms_of_the_slab": ["Cu 0.00 0.00 0.00", "Cu 0.01 -2.57 0.08", "Cu -2.22 -1.26 0.10", "Cu -4.39 -2.55 0.02", "Cu 2.20 -3.82 0.01", "Cu 2.18 1.24 0.04", "Cu -4.38 -5.07 0.03", "Cu 2.21 -1.28 0.00", "Cu -2.21 -3.84 0.02", "Cu -4.39 -0.01 0.03", "Cu -2.20 1.27 0.01", "Cu 2.17 3.75 0.04", "Cu 4.36 -5.06 0.04", "Cu 0.00 -5.09 0.02", "Cu -2.19 -6.33 0.03", "Cu -6.55 -3.81 0.04", "Cu -0.01 2.50 0.04", "Cu 4.36 -2.54 0.04", "Cu 4.35 2.49 0.04", "Cu -6.55 -1.28 0.04", "Cu -0.01 5.01 0.04", "Cu 2.17 -6.32 0.04"]}}, "as_the_other_functionals_relaxed_it": {"rev-vdW-DF2": {"lattice_longer_by_percent": 1.3, "bond_from_its_C_to_Cu_ang": 2.4}, "vdW-DF2": {"lattice_longer_by_percent": 5.4, "binding": "No atom of it is within bonding distance of the surface, and it has no ordinary hydrogen bond.", "distance_from_its_C_to_Cu_ang": 2.8}}, "orbital_levels_from_the_vacuum_eV": {"about": "An empty level within 1.2 eV of the vacuum is left out.", "r²SCAN+rVV10": {"free_adsorbate": {"highest_filled": -4.71, "lowest_empty": -1.8}}}, "runs_below": "They are those on the slab with its adsorbate, and any that ran out of memory. The references' had like inputs, and are left out with their warnings. The first steps were stopped after six on purpose, which the DFT code can call a failure.", "run_times": ["relaxations with a learned potential, and not DFT (157 atoms): 55 s on one shared H100.", "search for poses with the learned potential PET-MAD-S 1.6.0 and D3, 2 runs (157 atoms): 2,348 to 3,284 s each on 16 vCPUs (AMD EPYC).", "r²SCAN+rVV10 first steps from several poses in the DFT code, 3 runs (157 atoms): 3,683 to 4,482 s each on 8 vCPUs (AMD EPYC, Intel Xeon).", "r²SCAN+rVV10 relaxation, 5 runs (157 atoms): 1,231 to 4,269 s each on 8 vCPUs (AMD EPYC, Intel Xeon).", "r²SCAN+rVV10 single point, 2 runs (157 atoms): 727 to 1,442 s each on 16 vCPUs (AMD EPYC).", "rev-vdW-DF2 relaxation (157 atoms): 1,027 s on 8 vCPUs (AMD EPYC).", "rev-vdW-DF2 single point (157 atoms): 76 s on 32 vCPUs (AMD EPYC).", "run in the DFT code that needed more memory: 153 s on 8 vCPUs (AMD EPYC).", "vdW-DF2 relaxation (157 atoms): 783 s on 16 vCPUs (AMD EPYC).", "vdW-DF2 single point (157 atoms): 199 s on 32 vCPUs (Intel Xeon)."]}